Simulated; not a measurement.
{"formula": "BaFe2Se3", "space_group": "Pnma", "property": "formation and cohesive energy", "units": {"formation energy": "eV per atom", "cohesive energy": "eV per atom"}, "notes": ["These energies are for 0 K, without zero-point motion, and without spin–orbit coupling unless their method names it.", "The starting structure is a measured one from the Crystallography Open Database, with 24 atoms in the primitive cell.", "Each ground state has the lowest of a few collinear magnetic orders, which needn't be the real crystal's.", "A method without structure_from relaxed the crystal itself. Its time sums all of its runs on this crystal, with any search of magnetic orders. A method with structure_from starts from that ground state, whose runs its time leaves out, and so does one with relaxed_again_from, which then relaxes the crystal by its own method. Runs on elements and free atoms, which many crystals share, are mostly left out too. Machines differ, so like runs' times can differ severalfold. K-points are counted before symmetry."], "notes_on_several_methods": [{"methods": ["LDA", "AM05", "PBEsol", "optB88-vdW", "rev-vdW-DF2", "rVV10", "vdW-DF-cx", "vdW-DF3-opt2"], "note": "The ground state's runs didn't search the filling of the open d or f shell, so a state of lower energy, perhaps with a gap, may have been missed."}], "calculated": {"the local density approximation": [{"method": "LDA", "program": "our DFT code", "notes": ["Its PAW files were made for PBE, and in tests two programs' LDA formation energies typically differed by 0.01 eV per atom, and by 0.02 in oxides."], "values": {"formation energy": -0.84}, "magnetic_order": "antiferromagnetic", "vCPU_hours": 64, "longest_run": "Our DFT code, LDA single point, with its SCF unconverged (24 atoms, 72 k-points, spin-polarised, light settings): 17 min on 16 vCPUs (Intel Xeon)", "notes_on_the_results": {"notes": ["Its relaxed structure has space group Cmcm."]}}], "GGAs": [{"method": "AM05", "program": "VASP 6.6.1", "values": {"formation energy": -0.827}, "magnetic_order": "antiferromagnetic", "notes_on_the_results": {"notes": ["Its formation energy is from bcc Ba (space group Im-3m), hcp Fe (space group P6_3/mmc, antiferromagnetic in AM05, unlike the real metal; AM05 puts this form 46 meV per atom lower than bcc Fe) and trigonal Se (space group P3_121)."]}}, {"method": "BLYP", "program": "our DFT code", "values": {"formation energy": -0.923}, "magnetic_order": "antiferromagnetic", "vCPU_hours": 13, "longest_run": "Our DFT code, BLYP single point with band energies (48 atoms, 36 k-points, bands at 46 k-points, spin-polarised): 3.8 min on 16 vCPUs (AMD EPYC)"}, {"method": "PBE", "program": "our DFT code", "values": {"formation energy": -0.871}, "magnetic_order": "antiferromagnetic", "vCPU_hours": 15, "longest_run": "Our DFT code, PBE relaxation (48 atoms, 40 k-points, spin-polarised, 12 steps): 4.9 min on 16 vCPUs (AMD EPYC)"}, {"method": "PBEsol", "program": "our DFT code", "values": {"formation energy": -0.853}, "magnetic_order": "antiferromagnetic", "vCPU_hours": 10, "longest_run": "Our DFT code, PBEsol single point with band energies (48 atoms, 90 k-points, bands at 101 k-points, spin-polarised): 5.3 min on 16 vCPUs (Intel Xeon)", "notes_on_the_results": {"notes": ["Its formation energy is from bcc Ba (space group Im-3m), hcp Fe (space group P6_3/mmc, antiferromagnetic in PBEsol, unlike the real metal; PBEsol puts this form 37 meV per atom lower than bcc Fe) and trigonal Se (space group P3_121)."]}}, {"method": "revPBE", "program": "our DFT code", "values": {"formation energy": -0.849}, "magnetic_order": "antiferromagnetic", "vCPU_hours": 14, "longest_run": "Our DFT code, revPBE relaxation (24 atoms, 72 k-points, spin-polarised, 9 steps): 3.9 min on 16 vCPUs (Intel Xeon)"}, {"method": "RPBE", "program": "our DFT code", "values": {"formation energy": -0.846}, "magnetic_order": "antiferromagnetic", "vCPU_hours": 16, "longest_run": "Our DFT code, RPBE single point (24 atoms, 60 k-points, spin-polarised, light settings): 2.8 min on 16 vCPUs (Intel Xeon)"}], "GGAs with dispersion forces": [{"method": "BEEF-vdW", "program": "VASP 6.6.1", "values": {"formation energy": -0.888}, "magnetic_order": "antiferromagnetic"}, {"method": "optB88-vdW", "program": "VASP 6.6.1", "values": {"formation energy": -0.9}, "magnetic_order": "antiferromagnetic"}, {"method": "PBE+D3", "program": "our DFT code", "values": {"formation energy": -0.866}, "magnetic_order": "antiferromagnetic", "vCPU_hours": 13, "longest_run": "Our DFT code, PBE+D3 single point (48 atoms, 32 k-points, spin-polarised, light settings): 4.0 min on 16 vCPUs (Intel Xeon)"}, {"method": "rev-vdW-DF2", "program": "VASP 6.6.1", "values": {"formation energy": -0.87}, "magnetic_order": "antiferromagnetic"}, {"method": "revPBE+D3", "program": "our DFT code", "values": {"formation energy": -0.862}, "magnetic_order": "antiferromagnetic", "vCPU_hours": 16, "longest_run": "Our DFT code, revPBE+D3 relaxation (24 atoms, 72 k-points, spin-polarised, 9 steps): 14 min on 16 vCPUs (Intel Xeon)", "notes_on_the_results": {"notes": ["Its relaxed structure has space group Pmn2_1, to within 0.1 Å."]}}, {"method": "rVV10", "program": "VASP 6.6.1", "values": {"formation energy": -0.821}, "magnetic_order": "antiferromagnetic"}, {"method": "vdW-DF-cx", "program": "VASP 6.6.1", "values": {"formation energy": -0.864}, "magnetic_order": "antiferromagnetic"}, {"method": "vdW-DF2", "program": "VASP 6.6.1", "values": {"formation energy": -0.909}, "magnetic_order": "antiferromagnetic"}, {"method": "vdW-DF3-opt2", "program": "VASP 6.6.1", "values": {"formation energy": -0.87}, "magnetic_order": "antiferromagnetic"}], "meta-GGAs": [{"method": "LAK", "program": "VASP 6.6.1", "values": {"formation energy": -1.065}, "magnetic_order": "antiferromagnetic"}, {"method": "MS2", "program": "VASP 6.6.1", "values": {"formation energy": -0.936}, "magnetic_order": "antiferromagnetic"}, {"method": "r²SCAN", "program": "our DFT code", "values": {"formation energy": -1.097, "cohesive energy": 4.26}, "magnetic_order": "antiferromagnetic", "vCPU_hours": 19, "H100_GPU_hours": 0.01, "longest_run": "Our DFT code, r²SCAN single point (24 atoms, 60 k-points, spin-polarised, light settings): 10 min on 4 vCPUs (Intel Xeon Platinum 8375C)"}, {"method": "r²SCAN", "program": "VASP 6.6.1", "values": {"formation energy": -1.097, "cohesive energy": 4.26}, "magnetic_order": "antiferromagnetic"}, {"method": "r²SCAN+D3", "program": "our DFT code", "values": {"formation energy": -1.095}, "magnetic_order": "antiferromagnetic", "vCPU_hours": 22, "longest_run": "Our DFT code, r²SCAN+D3 single point (24 atoms, 60 k-points, spin-polarised, light settings): 8.8 min on 16 vCPUs (AMD EPYC)"}, {"method": "r²SCAN+D4", "program": "our DFT code", "values": {"formation energy": -1.093}, "magnetic_order": "antiferromagnetic", "vCPU_hours": 20, "longest_run": "Our DFT code, r²SCAN+D4 single point (24 atoms, 60 k-points, spin-polarised, light settings): 7.3 min on 16 vCPUs (AMD EPYC)"}, {"method": "r²SCAN+rVV10", "program": "our DFT code", "values": {"formation energy": -1.089, "cohesive energy": 4.45}, "magnetic_order": "antiferromagnetic", "vCPU_hours": 19, "H100_GPU_hours": 0.01, "longest_run": "Our DFT code, r²SCAN+rVV10 single point, with its SCF unconverged (24 atoms, 60 k-points, spin-polarised, light settings): 30 min on 4 vCPUs (Intel Xeon 6975P-C)"}], "hybrid functionals": [{"method": "B3LYP", "program": "our DFT code", "values": {"formation energy": -1.189}, "magnetic_order": "antiferromagnetic", "vCPU_hours": 85, "H100_GPU_hours": 0.012, "longest_run": "Our DFT code, B3LYP single point (48 atoms, 3 k-points, spin-polarised): 74 min on 32 vCPUs (Intel Xeon)"}, {"method": "HSE06", "program": "our DFT code", "values": {"formation energy": -1.167}, "magnetic_order": "antiferromagnetic", "vCPU_hours": 227, "H100_GPU_hours": 0.014, "longest_run": "Our DFT code, HSE06 relaxation (48 atoms, 3 k-points, spin-polarised, 14 steps): 5.5 h on 32 vCPUs (AMD EPYC)"}, {"method": "HSE06+D3", "program": "our DFT code", "values": {"formation energy": -1.186}, "magnetic_order": "antiferromagnetic", "vCPU_hours": 101, "H100_GPU_hours": 0.0083, "longest_run": "Our DFT code, HSE06+D3 relaxation (24 atoms, 6 k-points, spin-polarised, 11 steps): 2.2 h on 16 vCPUs (AMD EPYC)"}, {"method": "HSEsol", "program": "our DFT code", "values": {"formation energy": -1.154}, "magnetic_order": "antiferromagnetic", "vCPU_hours": 434, "H100_GPU_hours": 0.012, "longest_run": "Our DFT code, HSEsol relaxation, unfinished (48 atoms, 3 k-points, spin-polarised): 10 h on 32 vCPUs (Intel Xeon)"}, {"method": "PBE0", "program": "our DFT code", "values": {"formation energy": -1.184}, "magnetic_order": "antiferromagnetic", "vCPU_hours": 256, "H100_GPU_hours": 0.012, "longest_run": "Our DFT code, PBE0 relaxation (48 atoms, 3 k-points, spin-polarised, 13 steps): 6.2 h on 32 vCPUs (AMD EPYC)"}, {"method": "r²SCANh", "program": "our DFT code", "values": {"formation energy": -1.189}, "magnetic_order": "antiferromagnetic", "vCPU_hours": 61, "H100_GPU_hours": 0.012, "longest_run": "Our DFT code, r²SCANh single point (48 atoms, 3 k-points, spin-polarised): 32 min on 32 vCPUs (Intel Xeon)"}]}, "without_a_value": [{"methods": ["SCAN in VASP"], "why": "Our set-up doesn't run it."}, {"methods": ["optB86b-vdW in VASP"], "why": "It ran, and gave no value of this that we count. Its report says: Elemental Fe couldn't be calculated in optB86b-vdW, so there is no formation energy."}, {"methods": ["PBE+U in our DFT code"], "why": "It ran, and gave no value of this that we count."}, {"methods": ["revTPSS in VASP"], "why": "It gave no result. It was stopped before it finished."}, {"methods": ["OFR2 in VASP"], "why": "Our set-up doesn't run it."}], "notes_on_the_results": {"notes_on_several_methods": [{"methods": ["BLYP", "PBE", "revPBE", "RPBE", "PBE+D3", "LAK", "r²SCAN", "r²SCAN+D3", "r²SCAN+D4", "r²SCAN+rVV10", "B3LYP", "HSE06", "HSEsol", "PBE0", "r²SCANh"], "note": "Its relaxed structure has space group Pmc2_1."}]}}